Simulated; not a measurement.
{"formula": "Y8PtSb3Te4", "space_group": "R-3m", "property": "electric field gradients and quadrupole couplings", "method": {"name": "r²SCAN+rVV10", "program": "dft", "known_error": "These runs use the DFT code's usual PAW data, as the ground state did."}, "notes": ["The gradients are for atoms at rest. Vzz is the tensor's principal value of largest size. A coupling is the size of eQVzz/h, for the isotope's tabulated quadrupole moment Q (Stone, IAEA, INDC(NDS)-0833, 2021). A site's number counts its element's sites in the structure's order.", "Spin–orbit coupling is left out, which can move the gradients at and beside Pt, Sb and Te. In our tests it moved some heavy elements' by next to nothing, and Bi's in Bi₂Se₃ by over half.", "We haven't compared a gradient at Pt with measurement, so the known error doesn't cover it.", "The gradients are those of the magnetic state, whose order, uneven filling of the orbitals or slight distortion can give a site a gradient or an asymmetry that the structure's symmetry forbids. Where it makes a site's atoms differ, the largest is given. An NQR line leaves out the hyperfine field of that order, which would split it."], "caution": "Some of these results are doubtful; see the notes after them.", "values": {"sites": {"Y1": {"Vzz_1e21_V_per_m2": 0.35, "asymmetry": 0.0}, "Y2": {"Vzz_1e21_V_per_m2": -1.39, "asymmetry": 0.06}, "Pt": {"Vzz_1e21_V_per_m2": -7.25, "asymmetry": 0.0, "Vzz_axis": "along c"}, "Sb": {"Vzz_1e21_V_per_m2": 1.84, "asymmetry": 0.3, "isotope": "121Sb", "quadrupole_coupling_size_MHz": 24.1, "highest_NQR_line_MHz": 7.11}, "Te1": {"Vzz_1e21_V_per_m2": -1.92, "asymmetry": 0.0}, "Te2": {"Vzz_1e21_V_per_m2": 3.59, "asymmetry": 0.24}}}, "structure": {"cell": {"a": 8.663, "c": 21.413}, "sites": [["Y", "6c", 0, 0, 0.254], ["Y", "18h", 0.1562, 0.8438, 0.0753], ["Pt", "3a", 0, 0, 0], ["Sb", "9e", 0.5, 0, 0], ["Te", "3b", 0, 0, 0.5], ["Te", "9d", 0.5, 0, 0.5]], "relaxed_in": "r²SCAN+rVV10", "starting_structure": "a calculated one from the Alexandria database"}, "ground_state": {"method": "r²SCAN+rVV10", "program": "dft", "energy_above_hull_meV_per_atom": 37, "magnetic_order": "ferromagnetic", "kind_of_order_is_decided_in_this_method": false}, "notes_on_the_results": {"notes": ["By Löwdin's projections in the DFT code, Pt's d orbitals hold 8.96 electrons, and dxy + dx²−y² − (dxz + dyz)/2 − dz² is 0.00, with z along the axis of Vzz. These counts move charge from anions to cations, so they compare only between sites with like neighbours, and to about 0.03 electron. A positive imbalance makes Vzz more positive, but uneven p orbitals, which aren't counted, often outweigh it.", "The gradient at Pt is what is left of large parts that cancel.", "At Y1, Y2, Sb, Te1 and Te2, a coarser mesh of k-points may change the gradient by up to a quarter, or by 0.04 × 10²¹ V/m² where it is small.", "The remaining notes are on the crystal's structure and ground state.", "The magnetic order is undecided, since a rougher run with opposed spins, which are slight within the atomic spheres, ended near or below parallel spins and wasn't followed up. DFT often gives a metal weak moments that the real one lacks, so this one's may not be real.", "Spin–orbit coupling takes the ground state's density of states at the Fermi level from 0.36 to 0.48 per eV per atom."]}, "run_times": {"this_property": ["r²SCAN+rVV10 single point with electric field gradients (16 atoms, 432 k-points, spin-polarised): 70 s on 16 vCPUs (Intel Xeon).", "r²SCAN+rVV10 single point with electric field gradients on a coarser k-mesh as a check (16 atoms, 6×6×6 k-mesh, spin-polarised): 3.2 min on 4 vCPUs (Intel Xeon).", "r²SCAN+rVV10 single point (16 atoms, 8×8×8 k-mesh, spin-polarised): 2.1 min on 16 vCPUs (Intel Xeon).", "Together these used 66 vCPU-minutes."]}}